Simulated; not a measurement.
{"formula": "Sr4Nb2O9", "space_group": "P6_3/m", "property": "electric field gradients and quadrupole couplings", "method": {"name": "r²SCAN", "program": "dft", "known_error": "In our tests on 74 crystals, 83 quadrupole couplings of various elements lay typically 10% from the measured ones, and within 25% four times in five, though small ones can be far off."}, "notes": ["The gradients are for atoms at rest. Vzz is the tensor's principal value of largest size. A coupling is the size of eQVzz/h, for the isotope's tabulated quadrupole moment Q (Stone, IAEA, INDC(NDS)-0833, 2021). A site's number counts its element's sites in the structure's order.", "The remaining notes are on the crystal's structure and ground state.", "In a wide-gap oxide of Ti, V, Nb, Ta, Mo or W, the gap in r²SCAN is typically 0 to 15% below the measured edge of absorption, by our tests."], "caution": "Some of these results are doubtful; see the notes after them.", "values": {"sites": {"Sr1": {"Vzz_1e21_V_per_m2": 6.49, "asymmetry": 0.0, "isotope": "87Sr", "quadrupole_coupling_size_MHz": 47.9, "highest_NQR_line_MHz": 7.98}, "Sr2": {"Vzz_1e21_V_per_m2": -7.29, "asymmetry": 0.0, "isotope": "87Sr", "quadrupole_coupling_size_MHz": 53.8, "highest_NQR_line_MHz": 8.96}, "Sr3": {"Vzz_1e21_V_per_m2": 8.75, "asymmetry": 0.0, "isotope": "87Sr", "quadrupole_coupling_size_MHz": 64.5, "highest_NQR_line_MHz": 10.8}, "Nb": {"Vzz_1e21_V_per_m2": 8.34, "asymmetry": 0.0, "Vzz_axis": "along c", "isotope": "93Nb", "quadrupole_coupling_size_MHz": 64.6, "highest_NQR_line_MHz": 10.8}, "O1": {"Vzz_1e21_V_per_m2": 3.08, "asymmetry": 0.98, "isotope": "17O", "quadrupole_coupling_size_MHz": 1.9, "highest_NQR_line_MHz": 0.505}, "O2": {"Vzz_1e21_V_per_m2": 1.41, "asymmetry": 0.86, "isotope": "17O", "quadrupole_coupling_size_MHz": 0.873, "highest_NQR_line_MHz": 0.236}}}, "structure": {"cell": {"a": 5.884, "c": 15.692}, "sites": [["Sr", "2a", 0, 0, 0.25], ["Sr", "2b", 0, 0, 0], ["Sr", "4f", "1/3", "2/3", 0.139], ["Nb", "4f", "1/3", "2/3", 0.6542], ["O", "6h", 0.448, 0.0375, 0.25], ["O", "12i", 0.0826, 0.3502, 0.6031]], "relaxed_in": "r²SCAN", "starting_structure": "a calculated one from the Alexandria database"}, "ground_state": {"method": "r²SCAN", "program": "dft", "energy_above_hull_meV_per_atom": 0, "magnetic_order": "none"}, "notes_on_the_results": {"notes": ["By Löwdin's projections, Nb's d orbitals hold 3.12 electrons, and dxy + dx²−y² − (dxz + dyz)/2 − dz² is +0.06, with z along the axis of Vzz. These counts move charge from anions to cations, so they compare only between sites with like neighbours, and to about 0.03 electron. A positive imbalance makes Vzz more positive, but uneven p orbitals, which aren't counted, often outweigh it.", "Where the asymmetry is near 1, Vzz's sign and axis say little."]}, "run_times": {"this_property": ["r²SCAN single point with electric field gradients (30 atoms, 147 k-points): 9 s on 16 vCPUs (AMD EPYC).", "r²SCAN single point (30 atoms, 147 k-points): 12 s on 16 vCPUs (AMD EPYC).", "Together these used 5.6 vCPU-minutes."]}}